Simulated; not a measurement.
{"formula": "MnNi2Ir6", "space_group": "P-1", "property": "relaxed structure and formation energy", "method": {"name": "r²SCAN", "program": "dft", "known_error": "On magnetic metals in our tests, it missed measured formation enthalpies by 0.08 eV per atom and volumes by 2% on average. Its competing phases and elements may have used any of our builds. Put on one zero, their energies agreed within 0.13 meV per atom in nine of ten, but about one magnetic run in fifty ended in another state."}, "notes": ["A learned potential took the relaxation's first steps, and DFT finished it. No distortion of lower symmetry was looked for, except any that an order of spins or orbitals brings, so the crystal may be unstable against one.", "The values with spin–orbit coupling rest on a further run, with no atom moved and the spins started along c. All the others leave it out.", "The hull is built from a list of measured and predicted phases of these elements, in the same method. Most of those were relaxed by a learned potential and then loosely by DFT, which in a few left the potential's cell as it was.", "In our tests the cohesive energies of 22 transition metals missed by 0.4 eV per atom on average, and a compound carries its elements' errors in proportion.", "The states at the Fermi level are averaged over about 0.1 eV.", "A label such as Ni1 counts that element's sites, in the structure's order.", "The formation energy is relative to antiferromagnetic δ-Mn (lower in r²SCAN than its usual form), ferromagnetic fcc Ni and fcc Ir.", "Our list of phases has no other structure of this formula, so none was compared.", "r²SCAN can give a metal moments that are too large, or that the real one lacks, and can choose the wrong order."], "structure": {"cell": {"a": 5.383, "b": 7.02, "c": 7.033, "alpha": 68.62, "beta": 78.87, "gamma": 78.7}, "sites": [["Mn", "2i", 0.0811, 0.1656, 0.0103], ["Ni", "2i", 0.0262, 0.719, 0.6705], ["Ni", "2i", 0.4745, 0.2785, 0.3274], ["Ir", "2i", 0.1382, 0.612, 0.3331], ["Ir", "2i", 0.1948, 0.0598, 0.6588], ["Ir", "2i", 0.2469, 0.5008, 0.0007], ["Ir", "2i", 0.3034, 0.94, 0.3404], ["Ir", "2i", 0.3604, 0.3894, 0.6669], ["Ir", "2i", 0.4154, 0.8374, 0.996]], "relaxed_in": "r²SCAN", "before_relaxation": {"source": "a calculated one from the Alexandria database", "space_group": "P-1", "cell": {"a": 5.413, "b": 7.06, "c": 7.084, "alpha": 68.58, "beta": 78.72, "gamma": 78.67}, "sites": [["Mn", "2i", 0.0816, 0.1689, 0.0091], ["Ni", "2i", 0.0275, 0.7194, 0.6697], ["Ni", "2i", 0.4744, 0.2787, 0.3283], ["Ir", "2i", 0.1382, 0.6127, 0.3327], ["Ir", "2i", 0.1929, 0.0566, 0.6629], ["Ir", "2i", 0.2471, 0.4998, 0.0003], ["Ir", "2i", 0.3023, 0.9439, 0.3368], ["Ir", "2i", 0.3593, 0.3867, 0.6678], ["Ir", "2i", 0.4117, 0.837, 0.9968]]}}, "values": {"formation_energy_eV_per_atom": -0.083, "energy_above_hull_meV_per_atom": 43, "cohesive_energy_eV_per_atom": 6.22, "band_gap_eV": 0.0, "states_at_fermi_level_per_eV_per_atom": 0.88, "unenhanced_sommerfeld_coefficient_mJ_per_K2_per_mol_of_atoms": 2.07, "density_g_per_cm3": 18.31, "volume_Å3_per_atom": 13.36, "magnetic_order": "antiferromagnetic", "kind_of_order_is_decided_in_this_method": true, "net_moment_μB_per_formula_unit": 0.0, "formation_energy_with_spin_orbit_eV_per_atom": -0.091, "band_gap_with_spin_orbit_eV": 0.0, "states_at_fermi_level_with_spin_orbit_per_eV_per_atom": 0.89, "dimensions_of_bonding": 3, "is_polar": false, "nearest_neighbours_Å": {"Mn–Ni": 2.58, "Ir–Ir": 2.6, "Ni–Ir": 2.61}, "neighbours": {"Mn": "1 Ni at 2.58 Å, 10 Ir at 2.63 to 2.76 Å and 1 Mn at 2.70 Å [cuboctahedron]", "Ni1": "1 Mn at 2.58 Å, 9 Ir at 2.62 to 2.69 Å and 2 Ni at 2.69 Å [cuboctahedron]", "Ni2": "10 Ir at 2.61 to 2.70 Å and 2 Ni at 2.69 Å [cuboctahedron]", "Ir1 and Ir5": "8 Ir at 2.64 to 2.70 Å, 3 Ni at 2.64 to 2.70 Å and 1 Mn at 2.70 to 2.71 Å [cuboctahedron]", "Ir2": "6 Ir at 2.60 to 2.70 Å, 4 Ni at 2.63 to 2.69 Å and 2 Mn at 2.65 and 2.76 Å [cuboctahedron]", "Ir3": "4 Ni (1 at 2.62 and 3 at 2.63 Å), 2 Mn at 2.63 and 2.65 Å and 6 Ir at 2.65 to 2.72 Å [cuboctahedron]", "Ir4": "7 Ir at 2.60 to 2.70 Å, 4 Ni (2 at 2.64, 1 at 2.67 and 1 at 2.68 Å) and 1 Mn at 2.64 Å [cuboctahedron]", "Ir6": "1 Ni at 2.61 Å, 8 Ir at 2.64 to 2.70 Å and 3 Mn (1 at 2.65, 1 at 2.69 and 1 at 2.70 Å) [cuboctahedron]"}, "lowest_mixture_of_other_formulas": [{"formula": "MnIr7", "space_group": "Fm-3m", "share_of_atoms": 0.444, "formation_energy_eV_per_atom": -0.144, "structure_is_from": "Alexandria"}, {"formula": "NiIr", "space_group": "I4_1/amd", "share_of_atoms": 0.444, "formation_energy_eV_per_atom": -0.021, "structure_is_from": "Alexandria"}, {"formula": "MnIr", "space_group": "P4/mmm", "share_of_atoms": 0.111, "formation_energy_eV_per_atom": -0.471, "structure_is_by_analogy": true}], "energy_above_that_mixture_meV_per_atom": 43}, "run_times": {"relaxation_and_ground_state": ["The learned potential PET-OMat, first guess at the structure, which DFT may not use (18 atoms): 7 s on 4 vCPUs (AMD EPYC).", "r²SCAN single point (18 atoms, 45 k-points, spin-polarised): 5.0 min on 16 vCPUs (Intel Xeon).", "r²SCAN single point (18 atoms, 200 k-points, spin-polarised, light settings): 8.0 min on 32 vCPUs (Intel Xeon).", "r²SCAN relaxation, 4 runs (18 atoms, spin-polarised): from 61 s (175 k-points, 5 steps) to 5.4 min (392 k-points, 4 steps) on 16 vCPUs (Intel Xeon), summing to 12 min.", "r²SCAN single point, 20 runs (spin-polarised): from 38 s (18 atoms, 200 k-points, light settings) to 3.4 min (18 atoms, 392 k-points) on 16 vCPUs (Intel Xeon), summing to 36 min.", "r²SCAN single point with band energies, 2 runs (18 atoms, 392 k-points, spin-polarised): 6.3 min (bands at 256 k-points) and 6.3 min (bands at 255 k-points) on 16 vCPUs (Intel Xeon).", "r²SCAN single point with density of states (18 atoms, 90 k-points, 720-point k-mesh for the density of states, spin-polarised): 3.4 min on 16 vCPUs (Intel Xeon).", "r²SCAN+SOC single point with density of states (18 atoms, 90 k-points, 720-point k-mesh for the density of states): 12 min on 16 vCPUs (Intel Xeon).", "Together these used 26 vCPU-hours."]}}